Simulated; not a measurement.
{"formula": "URuSb", "space_group": "P-62m", "property": "orbital make-up of the electronic states", "method": {"name": "r²SCAN, with Löwdin's projections of the states", "program": "our DFT code", "known_error": "In our tests on 61 crystals, our DFT code and VASP agreed within 0.05 eV on a centre and 1 point on a share nine times in ten, but another choice of orbitals often changes a share by 10 to 60% of itself, and typically moves a centre by 0.1 eV, or by 0.3 for an early metal's d and 0.7 for a metal's p."}, "notes": ["Our DFT code projects the states on free atoms' orbitals, made orthogonal by Löwdin's method, and our own script averages over energy, so counts and shares are approximate.", "A shell's centre is the mean energy of the middle 80% of its filled states, over all its element's atoms, and its marks are the means around their 10% and 90% points. Its count includes its share of the bonds, so a formally empty shell has one too.", "Energies are from the Fermi level, and states are counted down to −12 eV, or −17 for U 6d, Sb 5s and Sb 5p. A shell may have gaps between its marks, so its centre is a mean and needn't be a level. Weight in a distant band can pull a mark far out, and the centre too.", "In reality the 5f states of U are much changed by spin–orbit coupling and by correlation, which are left out, so their figures are only a rough guide.", "Densities of states are of both spins, and are converged to about 5%, except beside narrow peaks and in dips. Those at the Fermi level are averaged over about 0.1 eV, so beside a steep edge they take in its tail.", "The rest of the states lies in shells that aren't named, such as most elements' outer s, or in no orbital, as between the atoms. Most metals' empty p shells aren't projected on, so their neighbours' counts and shares take in part of that weight.", "The d shell of U is wide enough to take in part of the neighbours' states, so its weight in the filled states and at the Fermi level can be too high.", "These states are calculated without spin–orbit coupling, which would split Sb 5p.", "The remaining notes are on the crystal's structure and ground state.", "A partly filled 5f shell has several states in r²SCAN, and a calculation can end in one that is up to 0.1 eV per atom above the lowest, with another gap and another ranking of the magnetic orders. In our tests, r²SCAN's volumes for metals with moments on uranium ran from 4% too small to 7% too large.", "DFT can miss strong correlation in the 5f bands of uranium, so the real states at the Fermi level may be quite different.", "r²SCAN can give a metal moments that are too large, or that the real one lacks, and can choose the wrong order."], "caution": "The crystal's structure or ground state is in some doubt; see the notes after the results.", "values": {"filled_shells": {"U 6d": {"electrons_per_atom": 2.7, "centre_eV": -2.98, "lower_mark_eV": null, "upper_mark_eV": -0.8}, "U 5f": {"electrons_per_atom": 2.9, "centre_eV": -0.79, "lower_mark_eV": -2.5, "upper_mark_eV": -0.1}, "Ru 4d": {"electrons_per_atom": 7.4, "centre_eV": -2.4, "lower_mark_eV": -4.3, "upper_mark_eV": -1.1}, "Sb 5s": {"electrons_per_atom": 1.4, "centre_eV": -10.3, "lower_mark_eV": -11.5, "upper_mark_eV": -6.6}, "Sb 5p": {"electrons_per_atom": 3.1, "centre_eV": -3.87, "lower_mark_eV": -5.6, "upper_mark_eV": -1.2}}, "states_at_the_fermi_level_per_eV_per_atom": 0.65, "mean_states_per_eV_per_atom_in_ranges_from_the_fermi_level": {"−1.5 to 0 eV": 1.12, "−0.3 to 0 eV": 1.14, "0 to 0.3 eV": 0.5, "0 to 1.5 eV": 1.35}, "shares_at_the_fermi_level_percent": {"U 5f": 64, "U 6d": 16, "Ru 4d": 11, "Sb 5p": 5, "Sb 5s": 1, "the rest": 4}, "states_at_the_fermi_level_per_eV_per_atom_of_its_element": {"U 6d": 0.31, "U 5f": 1.25, "Ru 4d": 0.21, "Sb 5s": 0.011, "Sb 5p": 0.099}}, "structure": {"cell": {"a": 7.413, "c": 3.994}, "sites": [["U", "3f", 0.409, 0, 0], ["Ru", "1a", 0, 0, 0], ["Ru", "2d", "1/3", "2/3", 0.5], ["Sb", "3g", 0.7419, 0, 0.5]], "relaxed_in": "r²SCAN", "starting_structure": "a calculated one from the Materials Project"}, "ground_state": {"method": "r²SCAN", "program": "our DFT code", "energy_above_hull_meV_per_atom": 30, "magnetic_order": "ferromagnetic", "kind_of_order_is_decided_in_this_method": false}, "notes_on_the_results": {"notes": ["Part of U 6d lies far down, among the s bands, which pull its lower mark down to −7.6 eV, so that isn't given as a value.", "Within 1.5 eV of the Fermi level the density of states, per eV and atom and averaged over about 0.1 eV, is highest (2.99) at the upper end of that range. Within 1.5 eV of the Fermi level it is lowest (0.47) at +0.10 eV.", "The remaining notes are on the crystal's structure and ground state.", "The ground state's moments on uranium are the spins alone, without the orbital moments that spin–orbit coupling brings. The real moments on uranium, and their order, may be quite different, and in many such metals they vanish.", "The magnetic order is undecided, since the lowest states are too close to rank with confidence."]}, "run_times": {"this_property": ["Our DFT code, r²SCAN single point with density of states (9 atoms, 324 k-points, 1,700-point k-mesh for the density of states, spin-polarised): 69 s on 16 vCPUs (AMD EPYC)."]}}